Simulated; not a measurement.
{"formula": "YZr5", "space_group": "Cm", "property": "relaxed structure and formation energy", "method": {"name": "r²SCAN", "program": "dft", "known_error": "On alloys and other crystals with few anions or none in our tests, it missed measured formation enthalpies by 0.05 eV per atom and volumes by 1.5% on average. Its competing phases and elements may have used any of our builds. Put on one zero, their energies agreed within 0.13 meV per atom in nine of ten, but about one magnetic run in fifty ended in another state."}, "notes": ["A learned potential took the relaxation's first steps, and DFT finished it. No distortion of lower symmetry was looked for, except any that an order of spins or orbitals brings, so the crystal may be unstable against one.", "The hull is built from a list of measured and predicted phases of these elements, in the same method. Most of those were relaxed by a learned potential and then loosely by DFT, which in a few left the potential's cell as it was.", "In our tests the cohesive energies of 22 transition metals missed by 0.4 eV per atom on average, and a compound carries its elements' errors in proportion.", "The states at the Fermi level are averaged over about 0.1 eV.", "A label such as Zr1 counts that element's sites, in the structure's order.", "The formation energy is relative to hcp Y (ferromagnetic in r²SCAN, unlike the real metal; the moments lower that metal by about 40 meV per Y atom) and ω-Zr (lower in r²SCAN than its usual form)."], "caution": "Some of these results are doubtful; see the notes after them.", "values": {"formation_energy_eV_per_atom": 0.064, "energy_above_hull_meV_per_atom": 64, "cohesive_energy_eV_per_atom": 5.36, "band_gap_eV": 0.0, "states_at_fermi_level_per_eV_per_atom": 0.67, "unenhanced_sommerfeld_coefficient_mJ_per_K2_per_mol_of_atoms": 1.57, "density_g_per_cm3": 6.12, "volume_Å3_per_atom": 24.65, "magnetic_order": "none", "dimensions_of_bonding": 3, "is_polar": true, "nearest_neighbours_Å": {"Zr–Zr": 3.14, "Y–Zr": 3.2}, "neighbours": {"Y": "10 Zr at 3.20 to 3.39 Å and 2 Y at 3.30 Å [anticuboctahedron]", "Zr1": "11 Zr at 3.19 to 3.37 Å and 1 Y at 3.25 Å [anticuboctahedron]", "Zr2": "10 Zr at 3.14 to 3.30 Å and 2 Y at 3.39 Å [anticuboctahedron]", "Zr3": "10 Zr at 3.14 to 3.34 Å and 2 Y at 3.28 Å [anticuboctahedron]", "Zr4": "10 Zr at 3.19 to 3.30 Å and 2 Y at 3.35 Å [anticuboctahedron]", "Zr5": "9 Zr at 3.19 to 3.37 Å and 3 Y (1 at 3.20 and 2 at 3.27 Å) [anticuboctahedron]"}, "lowest_mixture_of_other_formulas": [{"formula": "Zr", "share_of_atoms": 0.833}, {"formula": "Y", "share_of_atoms": 0.167}], "energy_above_that_mixture_meV_per_atom": 64}, "structure": {"cell": {"a": 11.91, "b": 3.295, "c": 7.741, "beta": 103.21}, "sites": [["Y", "2a", 0, 0, 0], ["Zr", "2a", 0.0526, 0, 0.6057], ["Zr", "2a", 0.3259, 0, 0.659], ["Zr", "2a", 0.3879, 0, 0.2863], ["Zr", "2a", 0.6686, 0, 0.3381], ["Zr", "2a", 0.7257, 0, 0.9435]], "relaxed_in": "r²SCAN", "before_relaxation": {"source": "a calculated one from the Alexandria database", "space_group": "Cm", "cell": {"a": 11.932, "b": 3.281, "c": 7.729, "beta": 103.75}, "sites": [["Y", "2a", 0, 0, 0], ["Zr", "2a", 0.0526, 0, 0.6057], ["Zr", "2a", 0.3264, 0, 0.659], ["Zr", "2a", 0.3874, 0, 0.2846], ["Zr", "2a", 0.6684, 0, 0.3382], ["Zr", "2a", 0.725, 0, 0.9428]]}}, "notes_on_the_results": {"notes": ["Another structure of this formula, one from OQMD in space group P-62m, lies 16 meV per atom below the crystal. That structure has a formation energy of 0.048 eV per atom and 24.7 Å³ per atom, and is listed with 6 atoms in its primitive cell. On its own mesh of k-points, that structure's gap is zero in r²SCAN.", "No lower state came from starting with parallel spins."]}, "run_times": {"relaxation_and_ground_state": ["The learned potential PET-MAD, first guess at the structure, which DFT may not use (6 atoms): 19 s on 4 vCPUs (Intel Xeon).", "r²SCAN single point, 4 runs (6 atoms): from 17 s (240 k-points, light settings) to 37 s (240 k-points, spin-polarised, light settings) on 4 vCPUs (Intel Xeon), summing to 1.7 min.", "r²SCAN single point (6 atoms, 750 k-points): 13 s on 16 vCPUs (Intel Xeon).", "r²SCAN relaxation (6 atoms, 288 k-points, 6 steps): 20 s on 16 vCPUs (Intel Xeon).", "r²SCAN single point with band energies (6 atoms, 375 k-points, bands at 447 k-points): 17 s on 16 vCPUs (Intel Xeon).", "Together these used 21 vCPU-minutes."]}}